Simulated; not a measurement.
{"formula": "Ba2MgSi2O7", "space_group": "P-42_1m", "property": "point defect", "of": {"defect": "Al on Si's site"}, "method": {"name": "HSE06 supercell at one k-point, with the atoms held where r²SCAN left them after a search in PBEsol, and corrected for its size", "program": "VASP 6.6.1, with our DFT code for the band gap and the permittivities, and pydefect 0.10.1 for the correction", "known_error": "Only two deep acceptors' levels were checked, which were 0.06 and 0.13 eV deeper than measured; it binds localised holes less deeply than our study in r²SCAN, by up to 2 eV in the widest gaps."}, "notes": ["Charges from +1 to −1 were calculated, in a supercell of 48 atoms whose images lie 9.8 Å apart. There, at one mean-value k-point, away from Γ, VASP relaxed nine defect structures with PBEsol, and then, with r²SCAN, the best at each charge that the defect held. A relaxation stops, often at its first step in the second functional, once it is predicted to gain under 4 meV more in the first or 8 meV in the second, and that gain is counted. One that runs out of steps may have up to 50 meV left. The size correction (after Kumagai and Oba) uses a static permittivity of 7.4 to 8.0 by axis.", "This Al has no valence electron left to give once the defect's charge is −1, so at +1 the further holes are on the host's atoms. Only the nearest neighbours are listed, so longer bonds may be left out.", "The remaining notes are on the crystal's structure and ground state.", "The gap in r²SCAN is typically 20 to 30% too narrow, by our tests."], "caution": "Some of these results are doubtful; see the notes after them.", "values": {"host_band_gap_eV": 6.27, "stable_charges": [1, 0, -1], "further_charges_may_be_stable": true, "transition_levels": [{"charges": "+1/0", "above_valence_band_eV": 0.82, "below_conduction_band_eV": 5.44}, {"charges": "0/-1", "above_valence_band_eV": 1.13, "below_conduction_band_eV": 5.14}]}, "structure": {"cell": {"a": 8.214, "c": 5.424}, "sites": [["Ba", "4e", 0.1648, 0.6648, 0.4899], ["Mg", "2a", 0, 0, 0], ["Si", "4e", 0.3629, 0.8629, 0.0448], ["O", "2c", 0, 0.5, 0.8616], ["O", "4e", 0.3593, 0.8593, 0.7487], ["O", "8f", 0.0778, 0.1944, 0.8226]], "relaxed_in": "r²SCAN", "starting_structure": "a calculated one from the Materials Project"}, "ground_state": {"method": "r²SCAN", "program": "our DFT code", "energy_above_hull_meV_per_atom": 0, "magnetic_order": "none"}, "notes_on_the_results": {"notes": ["VASP then ran HSE06 on three of the defect's structures and on the perfect cell, with the atoms held. Those are the states that were stable in r²SCAN or might become so, and the hybrid hasn't tested any other charge. The valence-band top is the perfect cell's highest level, moved by r²SCAN's step from its k-point to the true top, and the gap of 6.3 eV is HSE06's by our DFT code.", "As the Fermi level rises through the gap, the defect's charge goes from +1 to 0, then −1. (+1/0) lies 0.82 eV above the valence-band top and 5.44 eV below the conduction-band bottom. (0/−1) lies 1.13 eV above the valence-band top and 5.14 eV below the conduction-band bottom.", "Counting from the valence-band top, the study from r²SCAN's energies, in the same gap, has (0/−1) at 1.97 eV. That study's energy at a charge of 0 isn't plain r²SCAN's, whose self-interaction tends to spread a carrier. The trapped hole's energy is taken from its orbital, as calculated in the same structure without that carrier.", "At a charge of −1, it has 4 O at 1.73 to 1.77 Å, where Si had 4 O at 1.61 to 1.67 Å. At a charge of 0, with one unpaired electron and 81% of the atoms' spin on one O, it has 4 O at 1.70 to 1.84 Å, where Si had 4 O at 1.61 to 1.67 Å. At a charge of +1, it has 4 O at 1.68 to 1.78 Å, where Si had 4 O at 1.61 to 1.67 Å, and lies 0.4 Å off the site, and one O atom has moved 0.9 Å off its site, and two O have formed a bond of 1.56 Å.", "With self-interaction taken out, the study in r²SCAN traps a hole 1.97 eV from the valence-band top, at a charge of 0. Methods can differ by half an eV or more on such a carrier, even on one structure.", "No starting structure put a second hole into the first one's distortion, so a state with two may lie lower than any here, which would deepen its level or add one.", "In the study in r²SCAN, the last hole at a charge of +1 is bound hardly more deeply, if at all, than one that traps itself in the perfect crystal, which gains 0.83 eV with its self-interaction avoided. So it may belong or pass to the host, and that charge may not be stable. HSE06 often makes so wide a gap too narrow, by a few tenths of an eV or, in the widest, by over 2 eV, so levels may lie further from one edge or both than is given, and one just inside the true gap may be missed."]}, "run_times": {"this_property": ["Our DFT code, r²SCAN single point (24 atoms, 24 k-points): 11 s on 4 vCPUs (AMD EPYC).", "Our DFT code, HSE06 single point with band energies (24 atoms, 16 k-points, bands at 1 k-point): 58 s on 16 vCPUs (AMD EPYC).", "Our DFT code, r²SCAN single point with band energies (24 atoms, 54 k-points, bands at 4 k-points): 17 s on 4 vCPUs (AMD EPYC).", "Our DFT code, r²SCAN DFPT Γ-point phonons, permittivity and Born charges with their ground state (24 atoms, 24 k-points, further k-points of its own for the field's response): 50 s on 16 vCPUs (AMD EPYC).", "pydefect, finite-size charge corrections, 15 runs: 2 to 3 s each on 4 vCPUs (AMD EPYC), summing to 32 s.", "Its runs, timed or not, include those on the perfect crystal, and the semilocal search for the defect's structures."]}}